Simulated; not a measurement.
{"formula": "SrHfN2", "space_group": "R-3m", "property": "point defect", "of": {"defect": "interstitial H"}, "method": {"name": "DD-RSH-CAM supercell at one k-point, with the atoms held where r²SCAN left them after a search in PBEsol, and corrected for its size", "program": "VASP 6.6.1, with our DFT code for the band gap and the permittivities, and pydefect 0.10.1 for the correction", "known_error": "Hydrogen's levels were 0.13 eV from measured ones on average in eight semiconductors."}, "notes": ["Charges from +1 to −1 were calculated, in a supercell of 64 atoms whose images lie 9.7 Å apart. There, at one mean-value k-point, away from Γ, VASP relaxed ten defect structures with PBEsol, and then, with r²SCAN, the best at each charge that the defect held. A relaxation stops, often at its first step in the second functional, once it is predicted to gain under 4 meV more in the first or 8 meV in the second, and that gain is counted. One that runs out of steps may have up to 50 meV left. The size correction (after Kumagai and Oba) uses a static permittivity of 39 to 143 by axis.", "Only its likeliest places were calculated, so a lower one may have been missed. Only the nearest neighbours are listed, so longer bonds may be left out.", "A shallow level's depth isn't the hybrid's own, since the model takes its mass and permittivity from the study in r²SCAN.", "The remaining notes are on the crystal's structure and ground state.", "A real form can lie above another if it is made at high pressure or temperature. DFT can also misrank two forms, as r²SCAN puts rutile above anatase, and hcp Co above bcc."], "caution": "Some of these results are doubtful; see the notes after them.", "values": {"host_band_gap_eV": 1.27, "stable_charges": [1, 0], "transition_levels": [{"charges": "+1/0", "above_valence_band_eV": 1.27, "below_conduction_band_eV": 0.0, "kind": "shallow donor"}]}, "structure": {"cell": {"a": 3.341, "c": 17.712}, "sites": [["Sr", "3a", 0, 0, 0], ["Hf", "3b", 0, 0, 0.5], ["N", "6c", 0, 0, 0.2328]], "relaxed_in": "r²SCAN", "starting_structure": "a calculated one from the Materials Project"}, "ground_state": {"method": "r²SCAN", "program": "our DFT code", "energy_above_hull_meV_per_atom": 17, "magnetic_order": "none"}, "notes_on_the_results": {"notes": ["VASP then ran DD-RSH-CAM on two of the defect's structures and on the perfect cell, with the atoms held. Those are the states that were stable in r²SCAN or might become so, and the hybrid hasn't tested any other charge. The valence-band top is the perfect cell's highest level, moved by r²SCAN's step from its k-point to the true top, and the gap of 1.3 eV is DD-RSH-CAM's by our DFT code. These values leave out spin–orbit coupling, which narrows the ground state's gap by 0.04 eV. DD-RSH-CAM's share of exact exchange falls from 100% at short range to 12% at long range, which is the inverse of the crystal's electronic permittivity, and is half way between at 0.3 Å. Where a band edge is made of d levels whose shell isn't full, DD-RSH-CAM's gap can be far too wide: by 1 to 3 eV in the monoxides from MnO to NiO (Liu et al., 2020, J. Phys.: Condens. Matter 32, 015502). In our tests it is 0.7 eV too wide in TiO₂, whose shell is empty, and in LiCoO₂, whose cobalt has no moment, it is 6.5 eV where HSE06 gives 4.2.", "As the Fermi level rises through the gap, the defect's charge goes from +1 to 0. (+1/0) is shallow: no deeper state of its electron was found, and a hydrogen-like model with a calculated band mass of 0.29 free-electron masses binds it by under 0.01 eV. No negative state was found to be stable in the gap.", "Counting from the valence-band top, the study from r²SCAN's energies, in HSE06's gap of 1.2 eV, has (+1/0) shallow, under 0.01 eV from the conduction-band bottom by a hydrogen-like model.", "At a charge of +1, it has 1 N at 1.02 Å.", "In DD-RSH-CAM some of the charge is in a band at a charge of 0, so that state is left out.", "These further numbers aren't settled. A state at a charge of 0 isn't counted, since some of the charge is in a band. If it is counted, then by DD-RSH-CAM's own states, at +1 and 0, (+1/0) lies 0.52 eV inside the conduction band. The energy of so spread an electron depends on the cell. At its one k-point, the perfect crystal's lowest empty level lies 0.81 eV above the conduction-band bottom, and the electron gains up to 0.22 eV by exchange with itself.", "The remaining notes are on the crystal's structure and ground state.", "The crystal lies 17 meV per atom above another structure of this formula, one from the Materials Project in space group P4/nmm.", "At its size, the gap in r²SCAN is typically 20 to 40% too narrow, by our tests, and can be under half the real one."]}, "run_times": {"this_property": ["Our DFT code, r²SCAN DFPT permittivity and Born charges with their ground state (4 atoms, 400 k-points, 1,350-point k-mesh for the density and further k-points of its own for the field's response): 62 s on 4 vCPUs (AMD EPYC).", "Our DFT code, RPA@r²SCAN dielectric matrix at one q-point with its ground state (4 atoms, 16 k-points, 512 empty bands, 150 eV screening cutoff): 5 s on 4 vCPUs (AMD EPYC).", "Our DFT code, DD-RSH-CAM single point (4 atoms, 256 k-points): 23 s on 16 vCPUs (AMD EPYC).", "Our DFT code, r²SCAN single point (4 atoms, 196 k-points): 7 s on 4 vCPUs (Intel Xeon).", "Our DFT code, HSE06 single point (4 atoms, 256 k-points): 21 s on 16 vCPUs (AMD EPYC).", "Our DFT code, r²SCAN single point with band energies (4 atoms, 432 k-points, bands at 4 k-points): 10 s on 4 vCPUs (Intel Xeon).", "Our DFT code, r²SCAN DFPT Γ-point phonons, permittivity and Born charges with their ground state (4 atoms, 400 k-points, 1,350-point k-mesh for the density and further k-points of its own for the field's response): 3.5 min on 4 vCPUs (AMD EPYC).", "pydefect, finite-size charge corrections, 11 runs: 2 to 3 s each on 4 vCPUs, summing to 24 s.", "Its runs, timed or not, include those on the perfect crystal, and the semilocal search for the defect's structures."]}}